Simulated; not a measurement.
{"formula": "Y2SiBr2", "space_group": "P-3m1", "property": "effective masses", "method": {"name": "r²SCAN+rVV10 without spin–orbit coupling or phonons, as the bare bands' conductivity masses, averaged over each edge's carriers at 300 K", "program": "The DFT code and BoltzTraP2 26.3.1"}, "notes": ["A carrier's mass is the harmonic mean over directions.", "The distance to the next band is the least at one k-point, among the states within 0.1 eV of the edge.", "Spin–orbit coupling splits a degenerate valence top, and can make the holes' density-of-states mass lighter."], "caution": "Some of these results are doubtful; see the notes after them.", "values": {"electron_mass_mₑ": 0.3, "electron_masses_by_direction_mₑ": {"in the ab plane": 0.21, "along c": 1.2}, "electron_density_of_states_mass_mₑ": 1.1, "effective_density_of_conduction_states_at_300_K_per_cm3": 2.7e+19, "conduction_bottom_at": "M", "distance_to_the_next_conduction_band_eV": 2.53, "hole_mass_mₑ": 1.1, "hole_masses_by_direction_mₑ": {"in the ab plane": 0.73, "along c": 20}, "hole_density_of_states_mass_mₑ": 2.4, "effective_density_of_valence_states_at_300_K_per_cm3": 9.6e+19, "valence_top_at": "Γ", "distance_to_the_next_valence_band_eV": 0.0}, "structure": {"cell": {"a": 4.103, "c": 9.821}, "sites": [["Y", "2d", "1/3", "2/3", 0.162], ["Si", "1a", 0, 0, 0], ["Br", "2d", "1/3", "2/3", 0.6593]], "relaxed_in": "r²SCAN+rVV10", "starting_structure": "a calculated one from the Alexandria database"}, "ground_state": {"method": "r²SCAN+rVV10", "program": "dft", "energy_above_hull_meV_per_atom": 0, "magnetic_order": "none"}, "notes_on_the_results": {"notes": ["Two bands meet at the valence top, to within 5 meV.", "The gap of these bands, 0.15 eV, is well under HSE06's with spin–orbit coupling, 0.33, so a light band's mass is probably too light.", "The remaining notes are on the crystal's structure and ground state.", "In r²SCAN+rVV10, a gap as narrow as this crystal's is often half the real one, or less."], "on_the_method": {"known_error": "These bands' gap is far from HSE06's, which our tests don't cover, and a light band's mass can then be off by a factor of two or more."}}, "run_times": {"this_property": ["r²SCAN+rVV10 single point with band energies (5 atoms, 243 k-points, bands at 54 k-points): 11 s on 4 vCPUs (Intel Xeon).", "r²SCAN+rVV10 single point with band energies, 5 runs (5 atoms, 243 k-points): from 4 s (bands at 209 k-points) to 4 s (bands at 320 k-points) on 16 vCPUs (AMD EPYC), summing to 20 s.", "BoltzTraP2, band interpolation and Boltzmann transport (5 atoms, 3 bands, 733 irreducible k-points): 41 s on 4 vCPUs (AMD EPYC).", "Together these used 8.8 vCPU-minutes."]}}